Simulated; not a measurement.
{"material": "amorphous TiO₂", "defect": "Bi in place of Ti", "method": "These results are calculated by density functional theory, in the hybrid HSE06 unless a key names another functional. The film is modelled by 6 periodic cells, with no surface, which were chosen from 8 for a low energy and a wide gap. First the learned potential PET-MAD-S 1.6 quenched them from the melt at about 50 K/ps, with springs to keep hot anions from pairing. r²SCAN then aged each by keeping whichever of over 100 local disturbances lowered it, and r²SCAN+rVV10 relaxed it to zero stress. Plain r²SCAN then relaxed its atoms once more. Each site is a random Ti atom of a cell. The film only relaxes about the defect, and isn't melted or annealed with it, so an impurity that was there during growth may be bonded otherwise. Our plane-wave PAW DFT code relaxed each charge at fixed volume and spin, first in r²SCAN (500 eV) from distorted starts and from the neighbouring charges' structures, and then in HSE06 (450 eV) from the best of those, at Γ. Spin–orbit coupling and zero-point motion are left out. Charged cells have Kumagai and Oba's correction, and vertical levels that of Gake et al., both in our own code, with the film's dielectric constants from perturbation theory in r²SCAN, at Γ in one to three of its cells.", "known_error": "In our tests, mostly on vacancies, H and main-group guests in oxides and nitrides, a site's thermodynamic level in HSE06 moved by 0.05 eV in VASP at the same structures (root mean square), by 0.2 in a cell four times as large, and by 0.2 with 60% more starts, which moved a mean of six sites by 0.1. Most hardly moved, and a few by 1 eV or more. Those starts moved HSE06's vertical levels by 0.4 eV, and formation energies in both HSE06 and r²SCAN by 0.2, apart from two sites in Si₃N₄. Where we compared them, HSE06's gaps of such cells lay from about 1.5 eV under measured ones (SiO₂ and AlN) to about 1 over (Nb₂O₅), so whether a level near an edge is in a real film's gap isn't settled.", "check_against_measurements": "In HSE06, eleven vertical levels in amorphous oxides were 0.9 eV from measured absorption, photoemission and detrapping energies (root mean square), which misses our bar of 0.6, though an absorption also has the attraction that these leave out. The error in a change was 1.2 eV, against 2.1 for predicting none. HSE06's thermodynamic levels in two silicate glasses failed against redox potentials in melts: under 80% of pairs were in order, and changes were worse than predicting none. A melt compensates each charge and these cells don't, and the errors follow the defect's charge, by about 1 eV for each unit.", "definitions": "A level is the Fermi level at which two relaxed charges are equal in energy, whatever barrier lies between them. A vertical level keeps the atoms of its first charge, and has no attraction between electron and hole. Each method's edges are its own highest filled and lowest empty levels of the same cell with nothing added. They can be tail states, and they and the film's own traps can lie on the miscoordinated atoms that a fast quench leaves. U is the level at which a charge gains an electron less that at which it loses one. It is given only at sites where every carrier is on or beside the defect, and the spin on the Bi changes in both steps with no bond between anions made or broken, so its mean needn't be the difference of the mean levels. A carrier counts as spread if under about half of it lies in a sphere of 15 atoms' volume. So small a cell can't hold a shallow, hydrogen-like state. A state with no unpaired electron is spin-restricted. Each method has its own state of each charge, which is the lowest that it found, except that one with a spread carrier has to be 0.7 eV lower to count, and one with a carrier trapped elsewhere 0.5 eV. Charges that weren't tried can be lower, as the film itself can trap further carriers. A bond is any contact within 0.45 Å of the covalent radii's sum that no third atom bridges at over 80°. Formation energies have the Fermi level at the method's own valence edge, and exchange atoms with rhombohedral Bi and ω-Ti. They leave out what the glass itself gained, where undoing the defect shows a gain. If the Bi held all the change, its formal valence would be the charge plus 4. An atom's spin or share is that in its Voronoi cell.", "charges_tried": ["+1", "0", "−1", "−2"], "site": "5 of 6", "place_angstrom": [5.91, 1.85, 1.92], "bonds_of_the_Ti_that_was_there_in_r2scan": "O at 1.76, O at 1.92, O at 1.96, O at 2.00, O at 2.08, O at 2.09 Å", "the_host_cells_atoms_by_number_of_bonds_in_r2scan": {"O": {"2": 16, "3": 49, "4": 7}, "Ti": {"5": 12, "6": 21, "7": 3}}, "structure_before_relaxing_made_from_the_r2scan_host": {"lattice_angstrom": [[10.598, 0.088, -0.123], [0.089, 10.547, -0.091], [-0.128, -0.089, 11.126]], "positions_angstrom": {"O1": [3.13, 9.48, 5.54], "O2": [3.75, 8.34, 9.42], "O3": [0.63, 1.91, 8.08], "O4": [7.34, 2.26, 3.4], "O5": [7.53, 2.37, 9.15], "O6": [6.27, 10.16, 5.37], "O7": [8.81, 9.53, 0.02], "O8": [8.12, 7.13, 4.63], "O9": [8.92, 0.26, 5.01], "O10": [9.63, 1.46, 10.42], "O11": [5.44, 4.07, 9.72], "O12": [1.95, 5.38, 2.14], "O13": [6.67, 7.08, 6.96], "O14": [5.39, 8.2, 3.67], "O15": [3.64, 4.04, 0.66], "O16": [0.79, 0.66, 3.8], "O17": [9.02, 5.43, 6.49], "O18": [6.1, 1.52, 6.97], "O19": [10.34, 7.64, 5.94], "O20": [7.91, 5.31, 10.35], "O21": [2.17, 3.1, 3.22], "O22": [5.11, 6.12, 11.08], "O23": [2.23, 6.89, 5.01], "O24": [5.13, 3.42, 3.04], "O25": [3.52, 4.98, 4.67], "O26": [7.21, 5.79, 2.03], "O27": [8.35, 9.03, 6.47], "O28": [0.64, 10.0, 6.58], "O29": [6.01, 10.56, 2.42], "O30": [3.5, 0.93, 7.66], "O31": [9.66, 4.08, 8.82], "O32": [0.9, 4.98, 6.38], "O33": [2.56, 6.31, 10.87], "O34": [4.18, 6.16, 2.51], "O35": [1.37, 2.35, 0.89], "O36": [4.38, 1.67, 1.07], "O37": [5.25, 1.43, 9.38], "O38": [9.12, 7.21, 8.45], "O39": [0.69, 5.95, 9.11], "O40": [3.6, 5.98, 8.48], "O41": [7.16, 1.04, 0.64], "O42": [3.0, 0.09, 2.86], "O43": [9.89, 7.13, 0.0], "O44": [0.43, 8.78, 4.14], "O45": [6.05, 5.76, 4.3], "O46": [0.76, 10.27, 1.14], "O47": [2.78, 3.23, 9.5], "O48": [1.81, 7.35, 7.38], "O49": [5.58, 9.85, 10.35], "O50": [8.08, 4.43, 4.51], "O51": [7.53, 10.13, 8.44], "O52": [6.28, 7.63, 9.26], "O53": [3.29, 3.84, 7.0], "O54": [4.33, 6.8, 6.23], "O55": [10.52, 4.6, 0.42], "O56": [8.95, 1.49, 7.19], "O57": [2.75, 0.55, 10.2], "O58": [6.61, 8.27, 1.22], "O59": [4.0, 8.55, 0.94], "O60": [9.91, 2.73, 2.27], "O61": [2.97, 8.24, 3.13], "O62": [1.12, 8.0, 1.58], "O63": [0.93, 8.61, 9.83], "O64": [8.27, 8.79, 3.0], "O65": [1.73, 1.91, 5.9], "O66": [6.5, 4.29, 7.0], "O67": [9.08, 0.44, 2.24], "O68": [4.9, 9.3, 7.54], "O69": [9.97, 2.68, 5.0], "O70": [6.81, 3.5, 1.24], "O71": [4.1, 1.34, 4.84], "O72": [-0.13, 4.94, 3.57], "Ti73": [7.53, 0.26, 6.55], "Ti74": [-0.62, 4.42, 5.19], "Ti75": [2.81, 5.58, 6.51], "Ti76": [0.62, 4.04, 2.14], "Ti77": [2.39, 1.54, 4.17], "Ti78": [2.83, 2.16, 11.14], "Ti79": [10.36, 1.41, 0.96], "Ti80": [6.63, 4.93, 0.08], "Ti81": [4.56, 0.14, 6.1], "Ti82": [7.0, 7.32, 3.13], "Ti83": [4.88, 7.5, 7.9], "Ti84": [9.0, 1.65, 3.63], "Ti85": [9.2, 8.66, 4.8], "Ti86": [9.77, 5.48, 10.18], "Ti87": [9.52, 2.36, 8.8], "Ti88": [4.16, 10.36, 9.14], "Ti89": [2.43, 2.4, 7.66], "Ti90": [1.58, 8.54, 5.8], "Ti91": [3.72, 4.79, 10.17], "Ti92": [6.8, 0.66, 9.95], "Ti93": [6.84, 4.29, 3.14], "Ti94": [7.78, 9.87, 1.47], "Ti95": [1.46, 9.57, 2.8], "Ti96": [2.67, 6.98, 1.54], "Ti97": [10.57, 8.75, 0.02], "Ti98": [10.46, 6.39, 7.28], "Ti99": [7.19, 5.58, 5.88], "Ti100": [4.5, 9.42, 2.48], "Ti101": [0.01, 1.09, 6.36], "Ti102": [2.07, 7.3, 9.3], "Ti103": [7.72, 8.19, 8.07], "Ti104": [3.97, 6.92, 4.31], "Ti105": [6.11, 2.94, 8.19], "Ti106": [3.55, 4.41, 2.94], "Ti107": [5.35, 7.99, 10.91], "Bi108": [5.91, 1.85, 1.92]}}, "gap_in_hse06_ev": 4.22, "gap_in_r2scan_ev": 2.98, "levels": [{"charges": "+1/0", "above_valence_edge_in_hse06_ev": 2.26, "below_conduction_edge_in_hse06_ev": 1.96, "above_valence_edge_in_r2scan_ev": 1.5}, {"charges": "0/−1", "above_valence_edge_in_hse06_ev": 1.71, "below_conduction_edge_in_hse06_ev": 2.51, "above_valence_edge_in_r2scan_ev": 1.05}, {"charges": "−1/−2", "above_valence_edge_in_hse06_ev": 3.8, "below_conduction_edge_in_hse06_ev": 0.42, "above_valence_edge_in_r2scan_ev": 2.99, "notes_on_hse06": ["Here a carrier lies mainly on the film's atoms beyond the defect's first neighbours at charge −2, in a trap that the film has anyway or that the defect made."]}, {"charges": "+1/−1", "above_valence_edge_in_hse06_ev": 1.98, "below_conduction_edge_in_hse06_ev": 2.23, "above_valence_edge_in_r2scan_ev": 1.27}], "vertical_levels": [{"from_charge": "+1", "to_charge": "0", "above_valence_edge_in_hse06_ev": 3.36, "below_conduction_edge_in_hse06_ev": 0.86}, {"from_charge": "0", "to_charge": "+1", "above_valence_edge_in_hse06_ev": 1.14, "below_conduction_edge_in_hse06_ev": 3.07}, {"from_charge": "0", "to_charge": "−1", "above_valence_edge_in_hse06_ev": 2.73, "below_conduction_edge_in_hse06_ev": 1.49}, {"from_charge": "−1", "to_charge": "0", "above_valence_edge_in_hse06_ev": 0.69, "below_conduction_edge_in_hse06_ev": 3.53}], "u_by_charge_in_hse06_ev": {"0": -0.55}, "states_in_hse06": [{"charge": "+1", "unpaired_electrons": 0, "lowest_of_the_charges_tried_at_fermi_levels": "below 1.98 eV", "formation_energy_in_r2scan_ev": 6.48, "correction_included_in_hse06_ev": 0.2, "bonds_of_the_added_Bi": "O at 1.98, O at 2.04, O at 2.08, O at 2.10, O at 2.11, O at 2.12 Å", "unpaired_electrons_tried_in_either_method": [0], "starts": {"HSE06": 1, "r²SCAN": 13}, "largest_force_ev_per_angstrom": 0.039, "relaxed_positions_of_atoms_that_moved_over_0.15_angstrom": {"O26": [7.33, 5.88, 2.15], "O36": [4.22, 1.46, 1.04], "Ti80": [6.59, 4.93, -0.08], "Ti93": [6.88, 4.45, 3.22]}}, {"charge": "0", "unpaired_electrons": 1, "carriers": "on or beside the defect", "formation_energy_in_r2scan_ev": 7.97, "bonds_of_the_added_Bi": "O at 2.08, O at 2.14, O at 2.18, O at 2.19, O at 2.25, O at 2.27 Å", "atoms_with_most_spin": [{"atom": "Bi108", "spin": 0.21}, {"atom": "O36", "spin": 0.2, "from_the_added_atom_angstrom": 2.1, "bonds": "Ti at 1.79, Bi at 2.08 Å"}, {"atom": "O29", "spin": 0.12, "from_the_added_atom_angstrom": 2.1, "bonds": "Ti at 1.87, Ti at 2.12, Bi at 2.14 Å"}], "unpaired_electrons_tried_in_either_method": [1], "starts": {"HSE06": 1, "r²SCAN": 12}, "largest_force_ev_per_angstrom": 0.027, "relaxed_positions_of_atoms_that_moved_over_0.15_angstrom": {"O15": [3.72, 3.9, 0.59], "O24": [5.15, 3.63, 3.17], "O26": [7.35, 5.9, 2.17], "O29": [6.03, 10.36, 2.39], "O36": [4.08, 1.32, 0.91], "O57": [2.62, 0.58, 9.97], "O70": [6.85, 3.68, 1.25], "Ti80": [6.61, 4.92, -0.08], "Ti93": [6.9, 4.43, 3.19]}}, {"charge": "−1", "unpaired_electrons": 0, "carriers": "on or beside the defect", "lowest_of_the_charges_tried_at_fermi_levels": "above 1.98 eV and below 3.80 eV", "formation_energy_in_r2scan_ev": 9.02, "correction_included_in_hse06_ev": -0.13, "bonds_of_the_added_Bi": "O at 2.18, O at 2.20, O at 2.22, O at 2.31, O at 2.39, O at 2.46 Å", "unpaired_electrons_tried_in_either_method": [0, 2], "starts": {"HSE06": 1, "r²SCAN": 20}, "largest_force_ev_per_angstrom": 0.009, "relaxed_positions_of_atoms_that_moved_over_0.15_angstrom": {"O1": [3.14, 9.33, 5.42], "O15": [3.74, 3.83, 0.63], "O18": [6.43, 1.75, 6.9], "O24": [5.17, 3.74, 3.21], "O29": [5.97, 10.32, 2.3], "O30": [3.72, 0.95, 7.38], "O36": [3.94, 1.12, 0.57], "O37": [5.27, 1.47, 9.23], "O41": [7.17, 0.94, 0.51], "O47": [2.8, 3.37, 9.44], "O49": [5.51, 9.86, 10.2], "O57": [2.56, 0.88, 9.48], "O58": [6.69, 8.25, 1.04], "O70": [6.94, 3.68, 1.27], "O71": [4.11, 1.23, 4.7], "Ti78": [2.71, 2.15, 11.0], "Ti81": [4.45, -0.04, 5.94], "Ti88": [4.13, 10.42, 8.97], "Ti89": [2.48, 2.28, 7.78], "Bi108": [5.61, 1.86, 1.8]}}, {"charge": "−2", "unpaired_electrons": 1, "carriers": "some trapped elsewhere in the film", "lowest_of_the_charges_tried_at_fermi_levels": "above 3.80 eV", "formation_energy_in_r2scan_ev": 12.01, "correction_included_in_hse06_ev": -0.22, "bonds_of_the_added_Bi": "O at 2.18, O at 2.21, O at 2.22, O at 2.31, O at 2.39, O at 2.47 Å", "atoms_with_most_spin": [{"atom": "Ti83", "spin": 0.82, "from_the_added_atom_angstrom": 6.9, "bonds": "O at 1.94, O at 1.95, O at 2.01, O at 2.10, O at 2.14, O at 2.15 Å"}], "other_minima": [{"uncorrected_energy_over_this_in_hse06_ev": 0.18, "unpaired_electrons": 1}], "unpaired_electrons_tried_in_either_method": [1], "starts": {"HSE06": 2, "r²SCAN": 18}, "largest_force_ev_per_angstrom": 0.029, "relaxed_positions_of_atoms_that_moved_over_0.15_angstrom": {"O1": [3.16, 9.29, 5.47], "O15": [3.72, 3.82, 0.63], "O18": [6.41, 1.74, 6.89], "O24": [5.17, 3.73, 3.2], "O29": [5.96, 10.34, 2.32], "O30": [3.7, 0.97, 7.39], "O36": [3.92, 1.1, 0.56], "O41": [7.18, 0.95, 0.51], "O47": [2.76, 3.39, 9.45], "O57": [2.54, 0.91, 9.47], "O58": [6.66, 8.25, 1.07], "O70": [6.92, 3.69, 1.25], "O71": [4.1, 1.21, 4.73], "Ti78": [2.7, 2.16, 11.0], "Ti81": [4.45, -0.07, 6.0], "Ti88": [4.14, 10.44, 9.0], "Ti89": [2.47, 2.28, 7.79], "Bi108": [5.6, 1.86, 1.77]}}]}